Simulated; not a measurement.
{"material": "amorphous Zr₅₄Y₂₆Mg₁₁Nb₉ oxide", "family": "amorphous high-κ oxides", "design": {"base": "Zr", "second": "Y", "second_percent": 26, "third": "Nb", "third_percent": 9, "fourth": "Mg", "fourth_percent": 11, "nitrogen": 0}, "nominal_atomic_percent": {"Mg": 3.92, "Nb": 3.21, "O": 64.35, "Y": 9.27, "Zr": 19.25}, "method": "One cell of this glass, which learned potentials quenched from the melt and DFT then relaxed. One cell's values scatter about the glass's. Springs kept the hot anions from pairing. So fast a quench leaves more disorder than a real glass has, and the composition may really crystallise or unmix. VASP then calculated the cells in r²SCAN+rVV10 at one k-point, without spin. A cell counts as relaxed if no force is over 0.15 eV/Å. A learned potential proposes how the ions follow a strain or a field, and directions in which it slides are pinned. That can leave one cell's modulus a fifth too high. The moduli are Voigt's averages, an upper bound. Neighbours are counted within 1.32 times the cation's usual distance to its three nearest anions, and their means are over the cations. The mean bond length averages each kind of bond's median. The formation energy is from the elements' crystals and molecules, whose runs had their own cutoff and k-meshes, with no correction. The electrons' responses are plain r²SCAN's. The spectrum is of independent electrons on a finer mesh, with the empty bands raised by HSE06's shift. Tauc's line is fitted where α is 30,000 to 200,000 per cm, and no gap is given where it ends well below the cells' lowest transitions. The index is at 633 nm, from ε∞ in a finite field, with that spectrum's dispersion.", "check_against_measurements": {"summary": "Against measurements on dense films and bulk glasses of oxides and oxynitrides, this method's mean error, and its root-mean-square error in a change, were: density 1% low and 5% (45 cases); Young's modulus 18% low and 21% (29 cases); index 1% high and 3% (34 cases); dielectric constant κ 3% low and 37% (76 cases); Tauc gap 13% low and 23% (31 cases, and 1 with no value). Over amorphous materials of all sorts, they were 1% high and 2% for 50 bond lengths, and 1% high and 13% for 53 coordination numbers. No formation energy or thermal conductivity was compared.", "properties": {"density": {"bar": "met", "least_change_taken_as_resolved": "12%"}, "Young's modulus": {"bar": "missed, with an error in a change of 21% (23% among films), against a bar of 11% and 64% for predicting no change", "least_change_taken_as_resolved": "26%"}, "refractive index": {"bar": "missed, with an error in a change of 4.1% among films, against a bar of 3.5% and 19% for predicting no change", "least_change_taken_as_resolved": "7%"}, "dielectric constant κ": {"bar": "missed, with an error in a change of 37% (45% among films), against a bar of 15% and 90% for predicting no change", "least_change_taken_as_resolved": "57%"}, "Tauc gap": {"bar": "missed, with an error in a change of 23%, against a bar of 9% and 39% for predicting no change", "least_change_taken_as_resolved": "26%"}, "mean bond length": {"bar": "missed, with an error in a change of 2.7% among films, against a bar of 2% and 22% for predicting no change", "least_change_taken_as_resolved": "4%"}, "mean coordination number": {"bar": "missed, with an error in a change of 13% (15% among films), against a bar of 10% and 69% for predicting no change", "least_change_taken_as_resolved": "17%"}}}, "known_limit": "In the comparison with measurements, five of nine films with much La or Zr had a calculated κ of 1.6 to 1.8 times the measured one, though two of LaLuO₃ had a third too little. So a rise in κ that comes from adding either may not be real.", "atoms_in_the_cell": {"Mg": 4, "Nb": 3, "O": 63, "Y": 9, "Zr": 19}, "density_g_per_cm3": 5.306, "youngs_modulus_gpa": 127.296, "mean_coordination": 6.4, "mean_bond_length_angstrom": 2.166, "formation_energy_ev_per_atom": -3.579, "static_dielectric_constant": 23.309, "refractive_index": 2.131, "tauc_gap_ev": 4.493, "bulk_modulus_gpa": 113.404, "shear_modulus_gpa": 48.478, "electronic_dielectric_constant": 4.384, "hse06_gap_between_levels_at_gamma_ev": 4.324, "failures": [], "structure_from_the_learned_potential": {"cubic_cell_side_angstrom": 10.733, "positions_angstrom": {"Mg": [[9.525, 1.253, 8.679], [1.116, 3.86, 9.17], [6.516, 4.44, 6.382], [5.969, 4.027, 1.079]], "Nb": [[3.418, 1.991, 0.953], [10.619, 4.552, 1.753], [9.389, 10.453, 0.874]], "O": [[2.755, 1.122, 8.315], [0.984, 3.596, 3.158], [2.687, 3.187, 10.385], [4.271, 7.955, 5.592], [4.517, 1.49, 2.452], [7.964, 3.376, 5.228], [8.963, 8.441, 6.978], [2.971, 1.862, 4.502], [9.071, 3.564, 2.418], [10.519, 5.629, 8.987], [9.728, 1.552, 4.409], [9.732, 5.94, 0.664], [2.546, 9.498, 7.02], [1.899, 6.694, 6.426], [3.351, 0.174, 0.26], [0.369, 8.231, 8.828], [5.023, 5.083, 7.551], [8.536, 1.179, 6.857], [10.646, 3.559, 0.114], [8.788, 9.307, 4.217], [5.804, 10.031, 8.958], [5.81, 8.242, 3.539], [10.296, 4.987, 5.885], [8.064, 0.942, 1.444], [1.844, 1.384, 1.88], [8.204, 2.362, 9.819], [5.933, 5.677, 2.441], [0.284, 8.071, 4.934], [8.452, 10.45, 9.707], [1.256, 10.582, 5.004], [3.949, 3.853, 1.854], [6.997, 7.696, 9.952], [2.672, 6.985, 3.753], [4.476, 0.243, 6.111], [2.192, 8.762, 10.523], [5.881, 9.711, 1.183], [6.434, 7.557, 7.444], [6.713, 9.838, 6.542], [8.763, 8.804, 1.292], [6.408, 5.928, 5.088], [4.134, 7.746, 8.586], [2.887, 9.602, 3.108], [6.667, 0.762, 4.233], [7.304, 5.001, 10.637], [4.825, 4.871, 10.043], [6.054, 1.848, 8.2], [5.391, 2.865, 5.761], [0.177, 0.153, 7.706], [0.282, 10.724, 10.518], [3.728, 4.752, 4.5], [7.768, 4.96, 8.019], [0.947, 2.397, 5.804], [10.592, 10.649, 2.385], [1.518, 5.608, 1.271], [10.172, 3.081, 8.211], [2.507, 4.139, 7.786], [2.308, 6.047, 9.67], [0.548, 8.231, 1.558], [10.43, 5.912, 3.27], [5.276, 2.261, 0.003], [4.404, 7.179, 1.004], [8.145, 7.074, 3.227], [6.504, 3.212, 2.91]], "Y": [[5.085, 10.252, 3.116], [6.776, 7.621, 1.527], [4.206, 3.046, 8.658], [7.817, 5.004, 3.605], [7.282, 8.039, 5.232], [4.447, 8.956, 10.462], [1.46, 5.265, 4.584], [9.857, 10.295, 5.784], [10.485, 6.827, 7.134]], "Zr": [[0.651, 6.997, 10.489], [4.714, 6.492, 3.915], [1.468, 9.989, 8.863], [3.433, 5.483, 0.651], [2.253, 8.568, 4.956], [1.732, 9.963, 1.452], [2.486, 0.924, 6.358], [6.302, 5.962, 9.008], [7.575, 8.945, 8.426], [9.802, 3.062, 6.219], [9.927, 7.961, 3.114], [6.51, 1.197, 6.283], [8.98, 4.332, 9.712], [4.551, 3.013, 3.91], [3.201, 6.018, 7.791], [6.698, 1.083, 9.969], [0.988, 1.637, 3.75], [8.021, 1.903, 3.277], [4.753, 9.129, 7.135]]}}, "structure_relaxed_by_dft": {"cubic_cell_side_angstrom": 10.703, "positions_angstrom": {"Mg": [[9.768, 1.315, 8.797], [1.169, 4.035, 9.085], [6.558, 4.432, 6.519], [5.947, 4.064, 1.13]], "Nb": [[3.448, 1.977, 0.834], [10.62, 4.554, 1.781], [9.324, 10.345, 0.843]], "O": [[3.533, 1.05, 7.856], [1.054, 3.594, 3.08], [2.688, 3.155, 10.227], [4.088, 7.467, 5.982], [4.531, 1.44, 2.341], [7.878, 3.223, 5.446], [8.885, 8.521, 6.927], [3.034, 1.713, 4.43], [9.097, 3.521, 2.471], [10.457, 5.682, 8.955], [9.693, 1.561, 4.42], [9.667, 5.947, 0.682], [2.455, 9.27, 7.225], [1.681, 6.638, 6.406], [3.185, 0.183, 0.037], [0.148, 8.277, 8.834], [5.041, 5.121, 7.535], [8.727, 1.13, 6.953], [10.688, 3.655, 0.119], [8.717, 9.396, 4.182], [5.795, 10.086, 8.996], [5.626, 8.172, 3.756], [10.09, 4.952, 5.78], [7.95, 0.884, 1.326], [1.886, 1.389, 1.83], [8.329, 2.457, 9.856], [5.903, 5.611, 2.625], [0.237, 8.152, 4.92], [8.466, 10.472, 9.656], [1.209, 10.539, 4.898], [3.937, 3.807, 1.787], [7.019, 7.77, 9.954], [2.709, 6.917, 3.831], [3.884, 10.061, 5.425], [2.161, 8.635, 10.501], [5.718, 9.539, 1.385], [6.39, 7.683, 7.404], [6.496, 10.019, 6.505], [8.571, 8.787, 1.385], [6.502, 5.883, 5.221], [4.259, 7.632, 8.683], [2.746, 9.462, 2.939], [6.579, 0.851, 4.217], [7.245, 5.108, 0.008], [4.843, 4.769, 9.995], [6.305, 2.049, 8.12], [5.335, 2.811, 5.807], [0.576, 0.443, 7.598], [0.211, 0.049, 10.39], [3.687, 4.592, 4.513], [7.746, 5.118, 8.099], [1.043, 2.517, 5.658], [10.475, 0.108, 2.32], [1.512, 5.713, 1.262], [10.244, 3.159, 8.193], [2.533, 4.195, 7.624], [2.251, 5.993, 9.552], [0.309, 8.396, 1.429], [10.44, 5.929, 3.259], [5.27, 2.216, 10.633], [4.528, 7.016, 0.818], [8.104, 7.05, 3.359], [6.566, 3.177, 2.906]], "Y": [[4.881, 10.208, 3.301], [6.663, 7.542, 1.629], [4.274, 3.082, 8.444], [7.862, 4.947, 3.747], [7.254, 8.089, 5.254], [4.453, 8.974, 10.488], [1.458, 5.156, 4.646], [9.908, 10.225, 5.758], [10.298, 6.772, 7.076]], "Zr": [[0.601, 6.966, 10.469], [4.718, 6.344, 4.143], [1.406, 9.791, 8.877], [3.397, 5.421, 0.547], [2.313, 8.506, 5.008], [1.675, 9.993, 1.381], [2.419, 0.876, 6.283], [6.19, 6.064, 9.074], [7.522, 9.003, 8.44], [9.847, 2.995, 6.244], [9.863, 7.974, 3.132], [6.794, 1.391, 6.244], [8.927, 4.443, 9.748], [4.598, 2.904, 3.883], [3.223, 6.103, 7.636], [6.793, 1.196, 9.878], [0.99, 1.617, 3.679], [8.034, 1.783, 3.15], [4.68, 9.09, 7.145]]}}, "run_times": ["melt and quench on the learned potential PET-MAD-S 1.6 (with VASP's single points, to correct its pressure), 6 runs (98 to 102 atoms): 4,869 to 6,818 s each on 4 vCPUs (AMD EPYC, Intel Xeon).", "r²SCAN+rVV10 relaxation in VASP, 6 runs (98 to 102 atoms): 230 to 1,681 s each on 16 vCPUs (AMD EPYC, Intel Xeon).", "r²SCAN response to a field in VASP, 4 runs (98 atoms): 1,162 to 2,359 s each on 16 vCPUs (AMD EPYC, Intel Xeon).", "r²SCAN+rVV10 force constants in VASP, 4 runs (98 atoms): 422 to 754 s each on 16 vCPUs (AMD EPYC, Intel Xeon).", "r²SCAN+rVV10 elastic constants in VASP, 6 runs (98 to 102 atoms): 835 to 1,465 s each on 16 vCPUs (AMD EPYC).", "HSE06 levels in VASP, 4 runs (98 atoms): 310 to 401 s each on 16 vCPUs (AMD EPYC).", "r²SCAN optical spectrum in VASP, 4 runs (98 atoms): 785 to 1,241 s each on 16 vCPUs (AMD EPYC)."]}